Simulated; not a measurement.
{"formula": "Co7Pt", "space_group": "Fm-3m", "property": "optical response and colour of a metal", "method": {"name": "r²SCAN", "program": "dft", "known_error": "In our tests on 21 metals, its reflectance near 633 nm missed the measured one by 4 percentage points in the median, but by 19 to 28 in copper, TiN and AuAl₂, and in an earlier test by 38 in VN."}, "notes": ["The spectrum is that of independent particles, without local fields or spin–orbit coupling. The free electrons' damping isn't calculated, but taken as 0.1 eV. The transitions between bands are smeared by 0.1 eV, and their lifetimes, which would smooth peaks and dips, are left out.", "A reflectance is a flat surface's at normal incidence, and the colour is that of its mirror reflection in daylight. They and ε are means over polarisations. The film is free-standing and has that mean ε, and the sunlight is AM1.5G. The sphere is far smaller than the wavelength, and a value for a range is a mean over photon energy. The dip is the lowest clear local minimum from 390 to 750 nm, and its place is only rough.", "These are the figures of the magnetic order that is given, and can change much with that order. The plasma energy and colour can be far off if the moments are false.", "The lowest plasmon is taken as the first energy at which ε₁ rises through zero with an ε₂ under 2, or under 5 if that zero is sharp.", "The remaining notes are on the crystal's structure and ground state.", "r²SCAN puts the magnetic metals Cr, Fe and Co too low in energy beside many of their compounds, so one that has been made can seem unstable, most of all where that element is among its competing phases.", "r²SCAN can give a metal moments that are too large, or that the real one lacks, and can choose the wrong order."], "structure": {"cell": {"a": 7.182}, "sites": [["Co", "4a", 0, 0, 0], ["Co", "24d", 0, 0.25, 0.25], ["Pt", "4b", 0.5, 0.5, 0.5]], "relaxed_in": "r²SCAN", "starting_structure": "a calculated one from the Alexandria database"}, "values": {"unscreened_plasma_energy_of_free_electrons_eV": 6.07, "lowest_plasmon_eV": null, "interband_onset_eV": null, "reflectance_percent": {"450 nm": 61, "550 nm": 62, "633 nm": 63, "650 nm": 64}, "permittivity_at_633_nm": {"ε1": -8.6, "ε2": 20}, "dip_in_reflectance": {"wavelength_nm": 500, "reflectance_percent": 60}, "interband_ε2": {"0.5 eV": 109, "0.75 eV": 77, "1 eV": 40, "1.25 eV": 31, "1.5 eV": 23, "2 eV": 20, "3 eV": 17, "5 eV": 5.1}, "plasmonic_quality_−ε1/ε2_at_633_nm": 0.43, "colour_CIELAB": {"L*": 83, "a*": 1, "b*": 1, "C*": 2}, "sunlight_absorbed_by_an_opaque_piece_percent": 29, "daylight_through_a_10_nm_film_percent": 21, "absorption_of_a_small_sphere_in_water_um2_per_um3": {"400 to 700 nm": 13, "700 to 1350 nm": 3.4}, "mean_interband_ε2_from_800_to_2500_nm": 53}, "ground_state": {"method": "r²SCAN", "program": "dft", "energy_above_hull_meV_per_atom": 49, "magnetic_order": "ferromagnetic"}, "notes_on_the_results": {"notes": ["The mean ε₁ first rises through zero at 11.00 eV, but with an ε₂ of 2.0 that is too damped to count as a plasmon. With such a loss a zero counts only if its width is under a fifth of its energy, and this one's width is 6.05 eV. The mean ε has no plasmon up to 24 eV.", "The mean ε₂ of the transitions between bands is already over 1 at 0.3 eV, the lowest energy that is looked at, so no onset is given.", "The absorption of a small sphere of it in water has no strong, clear peak between 0.5 and 5 eV, but rises to 104 μm² per μm³ by 5 eV. The sphere's plasmon needs ε₁ near −3.5 and a small ε₂."]}, "run_times": {"this_property": ["r²SCAN single point with independent-particle optics (8 atoms, 1,024 k-points, 71 empty bands, spin-polarised): 12 min on 4 vCPUs (AMD EPYC)."]}}